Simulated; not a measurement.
{"formula": "YCu", "space_group": "Pm-3m", "property": "the formation energy and the cohesive energy", "method": {"name": "the RPA on formation and cohesion, starting from the crystal as relaxed in r²SCAN", "program": "VASP 6.6.1", "as_run": ["VASP calculated the energy by the RPA, with exact exchange, on r²SCAN's orbitals, for the structure that r²SCAN relaxed, and moved no atom."], "by_quantity": ["formation energy, cohesive energy: RPA"], "in_general": "Exact exchange plus correlation in the random-phase approximation (RPA), on r²SCAN's orbitals, for the relaxed crystal, its elements and most free atoms, without vibrations. It takes metals and magnets. In our tests it missed 41 measured formation enthalpies by 0.05 eV per atom on average, and r²SCAN by 0.07. Twelve light insulators' cohesive energies were 0.1 to 0.4 eV per atom below the measurements in Goldzak et al. (2022). VASP gives the exchange and correlation energies. In a second check, our DFT code repeats them for the crystal and most elements, but no free atom. Our own scripts combine and extrapolate runs with several cutoffs, k-meshes, boxes and frozen cores.", "caveats": ["The error is judged from the changes with the k-mesh and from tests against a second program. The cohesive energy's error also has an allowance for the free atoms, which is largest, and partly a guess, for an open d shell. Both errors leave out the RPA's own error.", "The RPA's orbitals, r²SCAN's and not PBEsol's, were chosen here partly because they matched measured energies and volumes slightly better, in tests that may have included this crystal."]}, "notes": ["VASP calculated the energy by the RPA, with exact exchange, on r²SCAN's orbitals, for the structure that r²SCAN relaxed, and moved no atom.", "The error is judged from the changes with the k-mesh and from tests against a second program. The cohesive energy's error also has an allowance for the free atoms, which is largest, and partly a guess, for an open d shell. Both errors leave out the RPA's own error. Between two forms of one formula the elements cancel, which usually leaves an error of 0.01 to 0.025 eV per atom. The calculations went as far as 216 k-points for YCu, with reduced cutoffs on the finest mesh."], "structure": {"cell": {"a": 3.463}, "sites": [["Y", "1a", 0, 0, 0], ["Cu", "1b", 0.5, 0.5, 0.5]], "relaxed_in": "r²SCAN", "starting_structure": "a calculated one from the Materials Project"}, "values": {"formation_energy_by_the_RPA_in_eV_per_atom": -0.24, "cohesive_energy_by_the_RPA_in_eV_per_atom": 4.01}, "notes_on_the_results": {"notes": ["Formation energy by the RPA: −0.24 ± 0.03 eV per atom, from hcp Y (space group P6_3/mmc) and fcc Cu (space group Fm-3m), whose energies were found beforehand. Solid Y and Cu are as r²SCAN+rVV10 relaxed them.", "r²SCAN itself gives a formation energy of −0.222 eV per atom. From the RPA's forms of the elements, without the false moments that it gives metallic Y, it would give about −0.24.", "Cohesive energy by the RPA: 4.01 ± 0.15 eV per atom, from free atoms, without zero-point motion. For comparison, it gives 4.3 ± 0.3 for hcp Y and 3.26 for fcc Cu, in eV per atom.", "r²SCAN itself gives a cohesive energy of 4.23 eV per atom."], "on_the_method": {"uncertainty_of_the_calculation": {"formation energy": "0.03 eV per atom", "cohesive energy": "0.15 eV per atom"}}}, "run_times": {"this_calculation": ["Choice of k-meshes: 1 s on 4 vCPUs (AMD EPYC).", "VASP, r²SCAN ground state (2 atoms, 18×18×18 k-mesh): 70 s on 16 vCPUs (Intel Xeon).", "VASP, RPA@r²SCAN total energy with its ground state (2 atoms, 4×4×4 k-mesh, 540 eV cutoff, all bands, 360 eV response cutoff): 10 min on 32 vCPUs (Intel Xeon).", "VASP, RPA@r²SCAN total energy at reduced cutoffs with its ground state, 3 runs (2 atoms, 400 eV cutoff, bands to 185 eV, 126 eV response cutoff): from 63 s (4×4×4 k-mesh) to 5.0 min (6×6×6 k-mesh) on 16 vCPUs (AMD EPYC), summing to 8.2 min.", "Together these used 8.0 vCPU-hours."]}}